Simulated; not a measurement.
{"formula": "CaAgBiSe3", "space_group": "P2_1/m", "property": "Bader charges", "method": {"name": "r²SCAN+rVV10, with Bader's analysis of the density", "program": "our DFT code", "known_error": "In our tests on over 100 crystals, our DFT code's and VASP's mean charges of an element differed by 0.01 e in the median, and by about 0.3 e at most, in perchlorates, where our DFT code's match a calculation with all the electrons."}, "notes": ["Sites are numbered by element in the order of the structure's list, and are given only where an element's atoms differ by 0.05 e or more.", "A Bader charge is not an oxidation state: in a salt it's usually smaller, and in an alloy it also counts how the atoms share the space.", "Our own script averages the atoms' charges, and gives any maximum of the density on a bond between two like atoms of a non-metal or metalloid to those atoms.", "The values leave out spin–orbit coupling.", "The remaining notes are on the crystal's structure and ground state.", "r²SCAN+rVV10 puts Cu's and Ag's filled d levels too high, so such a compound's gap is typically 0.6 to 1.1 eV too narrow, and can close.", "With spin–orbit coupling a gap in r²SCAN+rVV10 is usually too narrow, so it needn't be nearer the real one than the gap without."], "values": {"mean_charges_e": {"Ag": 0.16, "Ca": 1.52, "Bi": 1.18, "Se": -0.96}, "charges_of_unlike_sites_e": {"Se1": -1.0, "Se2": -0.99, "Se3": -0.88}, "mean_basin_volumes_Å3": {"Ag": 19.3, "Ca": 14.5, "Bi": 22.6, "Se": 32.2}}, "structure": {"cell": {"a": 8.362, "b": 4.109, "c": 9.124, "beta": 102.5}, "sites": [["Ag", "2e", 0.0887, 0.25, 0.0831], ["Ca", "2e", 0.1868, 0.25, 0.7437], ["Bi", "2e", 0.6737, 0.25, 0.6652], ["Se", "2e", 0.0888, 0.25, 0.3798], ["Se", "2e", 0.5811, 0.25, 0.3421], ["Se", "2e", 0.7416, 0.25, 0.0039]], "relaxed_in": "r²SCAN+rVV10", "starting_structure": "a calculated one from the Alexandria database"}, "ground_state": {"method": "r²SCAN+rVV10", "program": "our DFT code", "energy_above_hull_meV_per_atom": 80, "magnetic_order": "none"}, "run_times": {"this_property": ["Our DFT code, r²SCAN+rVV10 single point with Bader charges (12 atoms, 140 k-points): 16 s on 16 vCPUs (AMD EPYC)."]}}